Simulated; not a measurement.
{"formula": "CsPaTe2Cl", "space_group": "P2_1/m", "property": "refractive index and optical absorption", "method": {"name": "r²SCAN+rVV10 by independent particles, moved to HSE06's gap, without excitons, local fields, phonons or spin–orbit coupling", "program": "dft", "known_error": "We have no test on magnets, and in our tests on 54 other crystals with direct gaps over 1.2 eV, it missed the refractive index measured below the gap by 3% on average."}, "notes": ["Spin–orbit coupling, which is left out, splits a partly filled f shell, and may change the gap and this spectrum markedly.", "The onsets share the error of HSE06's gap. We have no test on such magnets, and in our tests on four magnetic dioxides of actinides HSE06 missed the measured gap by 0.3 eV on average.", "The remaining notes are on the crystal's structure and ground state.", "Few compounds of Pa have been made, so a missing competing phase is likelier than usual.", "A partly filled 5f shell has several states in r²SCAN, and a calculation can end in one that is up to 0.1 eV per atom above the lowest, with another gap and another ranking of the magnetic orders.", "r²SCAN puts the filled 5f levels of protactinium too high and the empty ones too low, so the real gap may be much wider than r²SCAN's.", "With spin–orbit coupling a gap in r²SCAN+rVV10 is usually too narrow, so it needn't be nearer the real one than the gap without.", "r²SCAN+rVV10 can choose the wrong magnetic order, or give one to a crystal that really has none."], "caution": "Some of these results are doubtful; see the notes after them.", "structure": {"cell": {"a": 9.495, "b": 4.522, "c": 9.856, "beta": 110.02}, "sites": [["Cs", "2e", 0.1798, 0.25, 0.2835], ["Pa", "2e", 0.3481, 0.25, 0.8026], ["Te", "2e", 0.6064, 0.25, 0.3825], ["Te", "2e", 0.6949, 0.25, 0.9904], ["Cl", "2e", 0.0597, 0.25, 0.6607]], "relaxed_in": "r²SCAN+rVV10", "starting_structure": "a calculated one from the Alexandria database"}, "values": {"refractive_index_at_long_wavelengths": 2.19, "electronic_permittivity": 4.78, "refractive_index_at_589_nm": 2.32, "refractive_index_at_589_nm_by_polarisation": {"at 9° from a": 2.14, "nearly perpendicular to the ab plane": 2.31, "along b": 2.5}, "birefringence_at_long_wavelengths": 0.28, "birefringence_at_589_nm": 0.358, "abbe_number": null, "onset_of_direct_absorption_at_1_per_μm_eV": 2.38, "onset_above_band_gap_eV": 0.13, "onset_of_direct_absorption_at_10_per_μm_eV": 3.75, "direct_absorption_at_589_nm_per_μm": 0, "efficiency_of_an_ideal_solar_cell_0.5_μm_thick_by_direct_absorption_percent": 10.7}, "ground_state": {"method": "r²SCAN+rVV10", "program": "dft", "energy_above_hull_meV_per_atom": 22, "magnetic_order": "antiferromagnetic"}, "notes_on_the_results": {"notes": ["Every transition is moved up by 1.55 eV, which makes the least direct gap 2.33 eV, as in HSE06. The band gap in HSE06 is 2.25 eV, and without phonons nothing is absorbed between the two.", "The transition across r²SCAN+rVV10's least direct gap is forbidden or nearly so: its Kane energy 2|p|²/m is under 0.01 eV. The first transition at that point whose mean Kane energy is 1 eV or more lies 2.43 eV higher.", "Some polarisation reaches 1 per μm at 2.35 eV, and each has done so by 2.86 eV. But they don't all reach it at once until 3.61 eV.", "Up to 9 eV, the mean ε₂, smoothed by 0.1 eV, has peaks of 0.36 at 2.5 eV, 6.3 at 4.6 eV, 4.3 at 6.2 eV and 6.5 at 7.6 eV.", "The mean index rises by 0.0307 from 656 to 486 nm, for an Abbe number of 43.0, which doesn't count, since the crystal absorbs at or near those wavelengths.", "Sunlight (AM1.5G) offers 9.8 mA/cm² above the band gap of 2.25 eV, of which a film 500 nm thick on a mirror, with no reflection at its front, absorbs 6.0 by direct transitions. With only the radiative loss of a perfect absorber with that gap, a film's efficiency would be 10.7%. That is as uncertain as the absorption near the edge.", "The shift exceeds the gap that it corrects, so the strength of the absorption near the edge is uncertain. Where that absorption is strong, the index is uncertain too, even at long wavelengths. In a magnet one shift for all transitions is crude, and those within an ion's own shell, which colour many such crystals, are missing. With Pa, spin–orbit coupling could lower the edge by anything from almost nothing to about 1.2 eV, and no value from this spectrum is corrected for that. If p, d or f levels of Pa and Te form a band edge, spin–orbit coupling mixes them, which can brighten a weak or forbidden transition, though not one that parity forbids, and can shrink the spread between polarisations. r²SCAN+rVV10 misplaces the f levels of Pa, so the transitions from or to them are unreliable.", "The remaining notes are on the crystal's structure and ground state.", "The crystal's relaxation moved far from the starting structure.", "The ground state's moments on protactinium are the spins alone, without the orbital moments that spin–orbit coupling brings. The real moments on protactinium, and their order, may be quite different, or they may vanish."]}, "run_times": {"this_property": ["HSE06 single point with band energies, 2 runs (20 atoms, 12 k-points, bands at 7 k-points, spin-polarised): 24 to 25 min each on 32 vCPUs (Intel Xeon).", "PBEsol+U single point, 2 runs (20 atoms, 4 k-points, spin-polarised): 99 s to 9.5 min each on 4 vCPUs (Intel Xeon).", "PBEsol+U search for the lowest filling of the orbitals (20 atoms, 4 k-points, spin-polarised, light settings): 14 min on 4 vCPUs (Intel Xeon).", "r²SCAN+rVV10 single point with independent-particle optics, 2 runs (20 atoms, 48 k-points, spin-polarised): 9.3 min (1 k-point for the optics, 84 empty bands) and 99 min (181 empty bands, k·p interpolation between the k-points) on 16 vCPUs (Intel Xeon).", "Together these used 57 vCPU-hours."]}}